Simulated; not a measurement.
{"material": "amorphous SiO₂/largely crystalline HfO₂ with an oxide layer of 50% Nb and 50% Sc", "family": "dipole layers between amorphous silica and largely crystalline hafnia", "design": {"dopant": "Sc", "codopant": "Nb", "share": 50}, "added_cations_1e14_per_cm2": {"Nb": 3.63, "Sc": 3.63}, "method": "Learned potentials made this structure. NEP89 quenched the two films, and PET-MAD relaxed them, and then, with every mass set to 25 u, melted the middle of the stack at 5000 K, held it at 3200 K for 4.5 ps, cooled it to 1400 K in 9 ps and then to 100 K, and relaxed it. r²SCAN at 500 eV (PAW, Γ point, dipole correction) then relaxed it for up to 12 steps, towards 0.12 eV/Å. Atoms tagged 0 stayed where the potentials put them, and those tagged 2 moved as one body. The undoped stacks' and crystalline oxides' values were calculated beforehand in the DFT code, with the same PAW files. A threshold shift is the vacuum step of a blank, which is the same stack with a layer of HfO₂, less this stack's.", "check_against_measurements": "This method missed its check: for six elements, differences between mean shifts were 0.32 V off, where 0.25 was allowed and predicting no change gives 0.44. That supports a large change's direction, and not its size. The other quantities are unchecked. No measured shift was compared for Nb. Measured with Sc alone, in other stacks: −0.05 V for a whole film of its oxide, with fixed charge taken out (Adachi et al., ECS Transactions 11(4), 157, 2007).", "limits": "There is no silicon channel, gate metal or fixed charge, and the layer was put at the interface by hand. The potentials have no explicit long-range electrostatics. PET-MAD's energies favour large dipoles more than r²SCAN's do, so it probably exaggerates differences between layers. The slab's free faces can set its gap. The melt's height is fixed by an assumed volume for each oxide, which the added thickness mostly repeats.", "note": "This is one small glass. Its step scatters from glass to glass by 0.6 to 1.2 V, depending on the layer, so only the mean of many is a prediction. A state's shares are as the DFT code divides it among the atoms, and another division would give other shares.", "zero_of_the_shifts": "The blank only adds HfO₂ to HfO₂, which should shift nothing, yet its vacuum step lies 0.26 ± 0.05 V from that of the stack with no layer, for an unknown cause. So the zero of these shifts is unsure by about that much, and those from the blank were mostly more negative than the measured ones. This layer's mean shift is negative from the blank and positive from the stack with no layer, so the calculation doesn't show which way it moves a threshold.", "threshold_shift_of_all_cells_V": {"mean": -0.1, "standard_error": 0.065, "cells": 128, "mean_from_the_stack_with_no_layer": 0.164}, "r2SCAN": {"vacuum_step_hafnia_less_silica_eV": -1.577, "slab_gap_eV": 3.748, "highest_filled_state_shares": {"Si": 0.0, "O": 0.96, "Hf": 0.03, "Sc": 0.01, "Nb": 0.01}, "lowest_empty_state_shares": {"Si": 0.01, "O": 0.31, "Hf": 0.04, "Sc": 0.09, "Nb": 0.56}, "threshold_shift_V": 0.051, "largest_force_left_eV_per_angstrom": 0.115, "dopants": {"Nb": {"effective_coordination_number": 4.59, "oxygen_bond_angstrom": 1.911, "share_of_its_oxygens_on_Si": 0.32, "share_of_its_oxygens_on_Hf": 0.37}, "Sc": {"effective_coordination_number": 5.22, "oxygen_bond_angstrom": 2.072, "share_of_its_oxygens_on_Si": 0.32, "share_of_its_oxygens_on_Hf": 0.58}}, "Si_O_Si_bridges": 41, "oxygens_on_one_Si": 14, "O_O_bonds": 0}, "structure_from_the_learned_potentials": {"cell_angstrom": [10.5, 10.5, 30.0], "elements": "Si Si O O Si O Si O Si Si O O O O O O Si O O Si O O Si O O O O O Si O O O O Si O O Si Si O O Si O Si Si O O Si Si O O O O O O Si O O O O O O O Si O O Si O Si Si O O Si O O O Hf Hf O Hf Hf O Hf Hf O O O O O O Hf O O O O O O O O O Hf Hf O O O Hf Hf O O O Hf O O O O Hf O Hf O O Hf Hf O Hf Hf Hf Hf O O O O O Hf O Hf O O O O O Hf O O O Hf O O Sc O O O Sc O Sc O O O Nb O O O Nb O O O Sc Nb Nb O", "tags": "101011110001111000100001101100000001100111100011101010011100011000010001112212221112122122111221222121121112122221211122121121211122221121211122111111111111111111111111", "positions_angstrom": [[0.86, 3.68, 12.359], [3.743, 7.962, 6.52], [0.428, 5.121, 12.918], [6.683, 7.696, 8.415], [7.765, 7.132, 11.728], [1.144, 7.652, 9.903], [4.847, 4.117, 17.934], [2.726, 5.626, 9.576], [7.82, 4.75, 7.573], [2.595, 2.684, 7.849], [5.491, 1.182, 6.686], [3.374, 0.284, 13.387], [2.48, 3.654, 12.38], [3.79, 3.006, 17.503], [6.363, 9.833, 10.497], [7.615, 5.301, 9.091], [2.109, 6.927, 8.829], [10.08, 1.79, 8.686], [6.414, 6.795, 10.856], [6.416, 6.373, 9.299], [4.412, 10.348, 8.648], [3.906, 3.559, 8.168], [4.159, 0.345, 7.112], [4.617, 7.948, 18.136], [7.616, 8.606, 12.418], [9.396, 4.462, 7.41], [4.665, 5.098, 13.164], [4.363, 0.911, 11.0], [6.806, 7.455, 6.803], [1.114, 6.364, 7.697], [6.284, 1.548, 9.183], [2.072, 2.208, 9.286], [2.573, 7.153, 5.668], [4.028, 4.717, 9.289], [5.128, 5.672, 8.636], [0.322, 3.479, 10.823], [10.052, 8.012, 9.967], [6.64, 1.864, 7.617], [7.368, 5.939, 6.548], [4.785, 2.55, 12.918], [7.687, 10.216, 16.566], [0.248, 2.602, 13.43], [9.927, 0.097, 11.82], [9.496, 8.738, 6.875], [3.752, 9.564, 6.22], [1.523, 3.654, 7.176], [4.585, 0.956, 12.617], [0.586, 2.135, 9.923], [4.488, 4.114, 10.725], [0.493, 5.216, 5.48], [6.005, 0.202, 12.946], [6.892, 3.44, 7.34], [0.772, 9.27, 20.857], [9.544, 8.254, 8.436], [1.056, 6.641, 6.105], [9.064, 6.97, 10.765], [9.945, 9.287, 10.902], [0.512, 1.01, 11.058], [3.296, 7.754, 8.084], [2.926, 1.389, 6.959], [8.011, 1.134, 7.22], [10.319, 10.468, 13.379], [4.071, 3.846, 12.276], [10.473, 7.84, 5.923], [5.292, 7.533, 6.187], [9.605, 1.288, 7.192], [10.063, 10.273, 6.81], [5.342, 0.403, 9.833], [0.107, 3.94, 6.472], [7.954, 8.522, 6.333], [10.096, 2.412, 6.083], [7.095, 10.076, 11.93], [6.15, 2.266, 20.861], [0.286, 7.655, 16.09], [1.875, 4.02, 22.703], [8.595, 0.519, 24.085], [7.234, 0.946, 19.601], [4.593, 7.525, 22.51], [3.348, 0.521, 24.094], [6.009, 2.271, 22.984], [8.958, 2.622, 15.739], [10.393, 0.46, 20.273], [6.772, 4.063, 20.171], [9.846, 4.023, 22.499], [7.802, 0.819, 17.714], [9.844, 0.522, 22.503], [4.644, 2.274, 24.461], [8.51, 5.276, 20.427], [4.594, 0.525, 22.507], [0.762, 5.771, 22.985], [3.294, 6.252, 20.424], [1.651, 6.945, 18.22], [8.583, 10.165, 20.191], [9.843, 7.522, 22.5], [1.874, 7.523, 22.705], [3.297, 2.172, 20.838], [9.892, 2.274, 24.459], [7.452, 9.272, 24.509], [7.452, 5.767, 24.514], [1.632, 7.441, 20.163], [6.009, 9.271, 22.987], [7.85, 6.177, 17.264], [5.362, 0.445, 18.974], [2.201, 2.272, 24.52], [8.253, 7.226, 20.593], [6.491, 7.642, 17.175], [8.42, 2.729, 19.799], [2.202, 9.272, 24.519], [0.876, 5.535, 20.847], [3.346, 7.521, 24.096], [7.124, 0.521, 22.693], [4.594, 4.029, 22.509], [1.874, 0.521, 22.706], [5.725, 9.344, 20.955], [0.761, 2.271, 22.988], [9.847, 4.692, 18.125], [3.061, 6.882, 16.802], [6.502, 3.816, 18.065], [9.893, 9.268, 24.459], [8.598, 7.518, 24.086], [2.924, 4.072, 20.594], [7.451, 2.269, 24.508], [4.002, 0.334, 20.454], [4.897, 7.606, 20.231], [0.76, 9.27, 22.988], [9.822, 6.673, 17.518], [7.124, 4.021, 22.694], [2.211, 6.039, 15.205], [5.894, 7.059, 15.268], [3.235, 8.842, 20.33], [7.121, 7.519, 22.701], [3.346, 4.021, 24.096], [9.893, 5.769, 24.456], [8.597, 4.019, 24.084], [6.164, 5.968, 20.922], [8.366, 8.684, 16.805], [4.644, 5.772, 24.471], [3.176, 0.842, 16.342], [2.201, 5.772, 24.516], [10.155, 3.972, 19.984], [9.845, 7.44, 19.426], [4.7, 4.26, 19.576], [4.646, 9.274, 24.465], [6.007, 5.769, 22.992], [0.449, 2.303, 20.944], [4.576, 5.524, 17.171], [2.464, 10.171, 14.978], [0.574, 10.428, 15.683], [1.079, 2.384, 16.132], [0.424, 1.241, 18.518], [8.242, 4.176, 16.722], [6.811, 4.348, 15.199], [9.796, 9.054, 14.957], [9.68, 5.389, 15.618], [3.279, 8.692, 16.05], [7.66, 6.085, 12.98], [2.054, 1.967, 17.715], [8.458, 0.151, 15.208], [1.722, 3.606, 19.047], [6.131, 9.661, 16.55], [0.436, 6.185, 14.5], [10.349, 7.676, 13.602], [8.361, 0.586, 11.785], [2.822, 0.436, 18.754], [4.233, 10.063, 17.432], [6.209, 5.634, 14.141], [10.213, 1.585, 14.963], [6.916, 7.721, 19.241]]}, "structure_after_r2SCAN": {"cell_angstrom": [10.5, 10.5, 30.0], "elements": "Si Si O O Si O Si O Si Si O O O O O O Si O O Si O O Si O O O O O Si O O O O Si O O Si Si O O Si O Si Si O O Si Si O O O O O O Si O O O O O O O Si O O Si O Si Si O O Si O O O Hf Hf O Hf Hf O Hf Hf O O O O O O Hf O O O O O O O O O Hf Hf O O O Hf Hf O O O Hf O O O O Hf O Hf O O Hf Hf O Hf Hf Hf Hf O O O O O Hf O Hf O O O O O Hf O O O Hf O O Sc O O O Sc O Sc O O O Nb O O O Nb O O O Sc Nb Nb O", "tags": "101011110001111000100001101100000001100111100011101010011100011000010001112212221112122122111221222121121112122221211122121121211122221121211122111111111111111111111111", "positions_angstrom": [[0.797, 3.75, 12.27], [3.743, 7.962, 6.52], [0.398, 5.216, 12.788], [6.683, 7.696, 8.415], [7.746, 7.172, 11.742], [1.141, 7.639, 9.908], [4.69, 4.19, 17.782], [2.727, 5.626, 9.57], [7.82, 4.75, 7.573], [2.595, 2.684, 7.849], [5.491, 1.182, 6.686], [3.364, 0.272, 13.315], [2.414, 3.652, 12.326], [3.713, 3.004, 17.358], [6.413, 9.877, 10.501], [7.615, 5.301, 9.091], [2.109, 6.927, 8.829], [10.08, 1.79, 8.686], [6.408, 6.818, 10.851], [6.416, 6.373, 9.299], [4.412, 10.348, 8.648], [3.906, 3.559, 8.168], [4.159, 0.345, 7.112], [4.522, 8.089, 17.889], [7.581, 8.643, 12.437], [9.396, 4.462, 7.41], [4.559, 5.148, 13.102], [4.374, 0.936, 10.98], [6.806, 7.455, 6.803], [1.114, 6.364, 7.697], [6.284, 1.548, 9.183], [2.072, 2.208, 9.286], [2.573, 7.153, 5.668], [4.028, 4.717, 9.289], [5.128, 5.672, 8.636], [0.28, 3.538, 10.729], [10.055, 8.02, 9.962], [6.64, 1.864, 7.617], [7.368, 5.939, 6.548], [4.722, 2.579, 12.927], [7.509, 10.458, 16.25], [0.116, 2.68, 13.299], [10.019, 0.1, 11.808], [9.496, 8.738, 6.875], [3.752, 9.564, 6.22], [1.523, 3.654, 7.176], [4.576, 0.988, 12.596], [0.584, 2.167, 9.901], [4.476, 4.09, 10.712], [0.493, 5.216, 5.48], [6.02, 0.282, 12.924], [6.892, 3.44, 7.34], [0.607, 9.357, 20.668], [9.544, 8.254, 8.436], [1.056, 6.641, 6.105], [9.042, 7.017, 10.774], [9.983, 9.337, 10.837], [0.55, 1.065, 11.052], [3.296, 7.754, 8.084], [2.926, 1.389, 6.959], [8.011, 1.134, 7.22], [10.555, 10.439, 13.329], [4.006, 3.856, 12.251], [10.473, 7.84, 5.923], [5.292, 7.533, 6.187], [9.605, 1.288, 7.192], [10.063, 10.273, 6.81], [5.351, 0.406, 9.83], [0.107, 3.94, 6.472], [7.954, 8.522, 6.333], [10.096, 2.412, 6.083], [7.125, 10.129, 11.945], [6.015, 2.349, 20.663], [0.176, 7.816, 15.918], [1.692, 4.102, 22.508], [8.412, 0.601, 23.89], [7.102, 1.13, 19.293], [4.41, 7.607, 22.314], [3.165, 0.603, 23.899], [5.826, 2.353, 22.789], [8.808, 2.792, 15.624], [10.256, 0.554, 20.074], [6.616, 4.173, 20.018], [9.663, 4.105, 22.303], [7.626, 1.062, 17.398], [9.662, 0.604, 22.307], [4.461, 2.357, 24.266], [8.363, 5.386, 20.27], [4.411, 0.607, 22.311], [0.579, 5.853, 22.789], [3.145, 6.342, 20.217], [1.532, 7.04, 18.022], [8.427, 10.345, 19.9], [9.66, 7.604, 22.304], [1.691, 7.605, 22.509], [3.124, 2.225, 20.645], [9.709, 2.356, 24.263], [7.269, 9.354, 24.313], [7.269, 5.849, 24.318], [1.498, 7.534, 19.977], [5.826, 9.353, 22.791], [7.823, 6.402, 17.02], [5.253, 0.528, 18.751], [2.018, 2.354, 24.325], [8.131, 7.321, 20.411], [6.458, 7.871, 16.992], [8.261, 2.894, 19.554], [2.02, 9.354, 24.324], [0.711, 5.631, 20.664], [3.164, 7.604, 23.901], [6.941, 0.603, 22.498], [4.411, 4.111, 22.314], [1.691, 0.604, 22.511], [5.55, 9.408, 20.758], [0.578, 2.353, 22.793], [9.717, 4.796, 17.974], [2.973, 7.045, 16.615], [6.357, 3.974, 17.911], [9.71, 9.35, 24.264], [8.415, 7.6, 23.89], [2.787, 4.135, 20.427], [7.268, 2.351, 24.312], [3.887, 0.408, 20.22], [4.747, 7.689, 19.995], [0.577, 9.353, 22.792], [9.821, 6.749, 17.353], [6.941, 4.103, 22.499], [2.128, 6.241, 15.005], [5.684, 7.15, 15.206], [3.078, 8.925, 20.108], [6.938, 7.601, 22.506], [3.164, 4.103, 23.9], [9.71, 5.851, 24.26], [8.414, 4.101, 23.888], [5.989, 6.065, 20.727], [8.221, 8.971, 16.575], [4.461, 5.854, 24.275], [2.923, 0.97, 16.099], [2.018, 5.854, 24.32], [10.012, 4.068, 19.816], [9.713, 7.544, 19.247], [4.546, 4.318, 19.424], [4.463, 9.356, 24.27], [5.824, 5.851, 22.797], [0.275, 2.393, 20.762], [4.322, 5.564, 17.036], [2.175, 10.268, 14.743], [0.335, 10.63, 15.69], [0.925, 2.61, 16.002], [0.297, 1.355, 18.349], [8.116, 4.333, 16.614], [6.645, 4.447, 15.137], [9.648, 9.185, 14.838], [9.684, 5.461, 15.503], [3.073, 8.872, 15.859], [7.598, 6.138, 13.0], [1.922, 2.07, 17.532], [8.327, 0.35, 14.9], [1.592, 3.705, 18.877], [5.976, 9.864, 16.249], [0.341, 6.317, 14.337], [10.107, 7.758, 13.473], [8.448, 0.576, 11.874], [2.712, 0.517, 18.528], [4.083, 10.23, 17.132], [6.071, 5.732, 14.078], [10.071, 1.753, 14.89], [6.793, 7.813, 19.052]]}, "run_times": ["melt and quench of 2 cells with the learned potential PET-MAD, 64 runs (168 atoms): 2,104 to 5,550 s each on 4 vCPUs (AMD EPYC, Intel Xeon).", "r²SCAN relaxation, 128 runs (168 atoms): 101 to 1,248 s each on 16 vCPUs (AMD EPYC, Intel Xeon).", "HSE06 single point, 4 runs (168 atoms): 422 to 907 s each on 16 vCPUs (AMD EPYC, Intel Xeon)."]}